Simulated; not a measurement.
{"formula": "K6YbBr8", "space_group": "Fm-3m", "property": "refractive index and optical absorption", "method": {"name": "r²SCAN+rVV10 by independent particles, moved to HSE06's gap, without excitons, local fields, phonons or spin–orbit coupling", "program": "dft", "known_error": "We have no test on compounds of ytterbium, and in our tests on 54 other crystals with direct gaps over 1.2 eV, it missed the refractive index measured below the gap by 3% on average."}, "notes": ["The onsets share the error of HSE06's gap. In our tests on two compounds of divalent ytterbium, HSE06's gap without spin–orbit coupling was 0.3 and 0.85 eV narrower than the measured one.", "HSE06 puts ytterbium's filled 4f levels too high, so a gap that starts from them is too narrow, and far too narrow with the coupling.", "The remaining notes are on the crystal's structure and ground state.", "r²SCAN binds trivalent Yb too weakly, by about 0.6 eV for each Yb atom beyond its usual error, and divalent YbCl₂ by 0.4, in our tests against measurement.", "r²SCAN puts ytterbium's filled 4f states too high, so the real gap may be much wider than r²SCAN's.", "The ground state's two gaps alone don't show whether spin–orbit coupling has inverted the bands.", "With spin–orbit coupling a gap in r²SCAN+rVV10 is usually too narrow, unless the bands are inverted, so it needn't be nearer the real one than the gap without."], "caution": "Some of these results are doubtful; see the notes after them.", "values": {"refractive_index_at_long_wavelengths": 1.57, "electronic_permittivity": 2.46, "refractive_index_at_589_nm": 1.59, "abbe_number": 32, "onset_of_direct_absorption_at_1_per_μm_eV": 3.91, "onset_above_band_gap_eV": 1.12, "onset_of_direct_absorption_at_10_per_μm_eV": 7.75, "direct_absorption_at_589_nm_per_μm": 0, "efficiency_of_an_ideal_solar_cell_0.5_μm_thick_by_direct_absorption_percent": 2.3}, "structure": {"cell": {"a": 12.995}, "sites": [["K", "24d", 0, 0.25, 0.25], ["Yb", "4a", 0, 0, 0], ["Br", "8c", 0.25, 0.25, 0.25], ["Br", "24e", 0.2238, 0, 0]], "relaxed_in": "r²SCAN+rVV10", "starting_structure": "a guess, made by putting other elements into another crystal's structure, and relaxing or resizing it with learned potentials"}, "ground_state": {"method": "r²SCAN+rVV10", "program": "dft", "energy_above_hull_meV_per_atom": 10, "magnetic_order": "none"}, "notes_on_the_results": {"notes": ["The shift to HSE06's gap, of 2.22 eV, is probably set by d or f levels. It would then be false for the other transitions, and this spectrum far from the real one.", "Every transition is moved up by 2.22 eV, which makes the least direct gap 2.78 eV, as in HSE06. That is also its band gap.", "The transition across r²SCAN+rVV10's least direct gap, at Γ, is weak: its Kane energy 2|p|²/m is 0.02 eV, as a mean over polarisations. That is summed over the 7 transitions within about 0.03 eV of the lowest. No transition at that point up to 3.0 eV higher has a mean Kane energy of 1 eV.", "Direct absorption that is under 1 per μm, but can still matter in a thick piece, begins at the least direct gap of 2.78 eV.", "Up to 10 eV, the mean ε₂, smoothed by 0.1 eV, has peaks of 0.44 at 4.3 eV and 0.24 at 7.0 eV.", "Sunlight (AM1.5G) offers 3.2 mA/cm² above the band gap of 2.78 eV, of which a film 500 nm thick on a mirror, with no reflection at its front, absorbs 1.0. With only the radiative loss of a perfect absorber with that gap, a film's efficiency would be 2.3%. That is as uncertain as the absorption near the edge.", "The shift exceeds the gap that it corrects, so the strength of the absorption near the edge is uncertain. r²SCAN+rVV10 misplaces the f levels of Yb, so the transitions from or to them are unreliable.", "Spin–orbit coupling, which is left out, narrows the least direct gap by 0.64 eV, and may move the onsets by as much. The Abbe number would be lower, with the edge so near to blue light. A solar cell's efficiency could be far from this one."]}, "run_times": {"this_property": ["HSE06 single point with band energies (15 atoms, 3×3×3 k-mesh, bands at 3 k-points): 95 s on 16 vCPUs (Intel Xeon).", "r²SCAN+rVV10 single point with independent-particle optics (15 atoms, 4×4×4 k-mesh, 165 bands, k·p interpolation between the k-points): 99 s on 4 vCPUs (Intel Xeon).", "r²SCAN+rVV10 single point with independent-particle optics (15 atoms, 4×4×4 k-mesh, 1 k-point for the optics, 31 empty bands): 70 s on 4 vCPUs (Intel Xeon).", "Together these used 37 vCPU-minutes."]}}